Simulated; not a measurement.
{"formula": "Na3Ba3AsP2", "space_group": "P-62m", "property": "refractive index and optical absorption", "method": {"name": "r²SCAN+rVV10 by independent particles, moved to HSE06's gap, without excitons, local fields, phonons or spin–orbit coupling", "program": "dft", "known_error": "In our tests on 54 crystals with direct gaps over 1.2 eV, it missed the refractive index measured below the gap by 3% on average, while Abbe numbers were about a quarter too high, and absorption near the edge was often only half the measured."}, "notes": ["The onsets share the error of HSE06's gap. In our tests on 150 semiconductors to which it gave 1 to 4 eV, HSE06 missed the measured gap by 0.3 eV on average, and was up to about 1 eV too narrow in ionic ones.", "The remaining notes are on the crystal's structure and ground state.", "The gap in r²SCAN+rVV10 is typically 20 to 30% too narrow, by our tests."], "caution": "Some of these results are doubtful; see the notes after them.", "values": {"refractive_index_at_long_wavelengths": 2.73, "electronic_permittivity": 7.45, "refractive_index_at_589_nm": 3.28, "refractive_index_at_589_nm_by_polarisation": {"across c": 3.33, "along c": 3.17}, "birefringence_at_long_wavelengths": 0.005, "birefringence_at_589_nm": 0.156, "abbe_number": null, "onset_of_direct_absorption_at_1_per_μm_eV": 1.68, "onset_above_band_gap_eV": 0.14, "onset_of_direct_absorption_at_10_per_μm_eV": 2.38, "direct_absorption_at_589_nm_per_μm": 5.3, "efficiency_of_an_ideal_solar_cell_0.5_μm_thick_by_direct_absorption_percent": 26.6}, "structure": {"cell": {"a": 7.949, "c": 4.699}, "sites": [["Na", "3f", 0.2443, 0, 0], ["Ba", "3g", 0.5809, 0, 0.5], ["As", "1b", 0, 0, 0.5], ["P", "2c", "1/3", "2/3", 0]], "relaxed_in": "r²SCAN+rVV10", "starting_structure": "a calculated one from the Open Quantum Materials Database"}, "ground_state": {"method": "r²SCAN+rVV10", "program": "dft", "energy_above_hull_meV_per_atom": 0, "magnetic_order": "none"}, "notes_on_the_results": {"notes": ["Every transition is moved up by 0.33 eV, which makes the least direct gap 1.54 eV, as in HSE06. That is also its band gap.", "The transition across r²SCAN+rVV10's least direct gap, at Γ, is weak: its Kane energy 2|p|²/m is 0.75 eV, as a mean over polarisations (0.00 across c and 2.3 along c). The first transition at that point whose mean Kane energy is 1 eV or more lies 0.37 eV higher.", "Some polarisation reaches 1 per μm at 1.57 eV, and at 1.92 eV all of them do, a spread of 0.35 eV. By axis, it is first reached at 1.92 eV across c and 1.57 eV along c.", "Up to 9 eV, the mean ε₂, smoothed by 0.1 eV, has a peak of 15 at 3.6 eV.", "Light of 589 nm lies above the direct gap, so the index there is the real part of a complex one, which we haven't tested and which can change fast with the wavelength. The mean index rises by 0.2628 from 656 to 486 nm, for an Abbe number of 8.7, which doesn't count, since the crystal absorbs at or near those wavelengths.", "Sunlight (AM1.5G) offers 27.7 mA/cm² above the band gap of 1.54 eV, of which a film 500 nm thick on a mirror, with no reflection at its front, absorbs 23.4. With only the radiative loss of a perfect absorber with that gap, a film's efficiency would be 26.6%."]}, "run_times": {"this_property": ["HSE06 single point with band energies (9 atoms, 96 k-points, bands at 2 k-points): 36 s on 16 vCPUs (Intel Xeon).", "r²SCAN+rVV10 single point with independent-particle optics (9 atoms, 96 k-points, 102 bands, k·p interpolation between the k-points): 45 s on 4 vCPUs (Intel Xeon).", "r²SCAN+rVV10 single point with independent-particle optics (9 atoms, 96 k-points, 1 k-point for the optics, 30 empty bands): 36 s on 4 vCPUs (Intel Xeon).", "Together these used 15 vCPU-minutes."]}}